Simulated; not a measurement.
{"formula": "SrAgAu2Ga", "space_group": "I-4m2", "property": "relaxed structure and formation energy", "method": {"name": "r²SCAN", "program": "dft", "known_error": "On alloys and other crystals with few anions or none in our tests, it missed measured formation enthalpies by 0.05 eV per atom and volumes by 1.5% on average. Its competing phases and elements may have used any of our builds. Put on one zero, their energies agreed within 0.13 meV per atom in nine of ten, but about one magnetic run in fifty ended in another state."}, "notes": ["A learned potential took the relaxation's first steps, and DFT finished it. No distortion of lower symmetry was looked for, except any that an order of spins or orbitals brings, so the crystal may be unstable against one.", "The values with spin–orbit coupling rest on a further run, with no atom moved. All the others leave it out.", "The hull is built from a list of measured and predicted phases of these elements, in the same method. Most of those were relaxed by a learned potential and then loosely by DFT, which in a few left the potential's cell as it was.", "In our tests the cohesive energies of 22 transition metals missed by 0.4 eV per atom on average, and a compound carries its elements' errors in proportion.", "The states at the Fermi level are averaged over about 0.1 eV.", "The formation energy is relative to fcc Sr (ferromagnetic in r²SCAN, unlike the real metal; the moments lower that metal by about 8 meV per Sr atom), fcc Ag, fcc Au and α-Ga.", "Our list of phases has no other structure of this formula, so none was compared."], "values": {"formation_energy_eV_per_atom": -0.489, "energy_above_hull_meV_per_atom": 69, "cohesive_energy_eV_per_atom": 3.36, "band_gap_eV": 0.0, "states_at_fermi_level_per_eV_per_atom": 0.32, "unenhanced_sommerfeld_coefficient_mJ_per_K2_per_mol_of_atoms": 0.75, "density_g_per_cm3": 9.79, "volume_Å3_per_atom": 22.36, "magnetic_order": "none", "formation_energy_with_spin_orbit_eV_per_atom": -0.495, "band_gap_with_spin_orbit_eV": 0.0, "states_at_fermi_level_with_spin_orbit_per_eV_per_atom": 0.32, "dimensions_of_bonding": 3, "is_polar": false, "nearest_neighbours_Å": {"Ag–Au": 2.73, "Au–Ga": 2.73, "Sr–Au": 3.31}, "neighbours": {"Sr": "8 Au at 3.31 Å, 4 Ag at 3.74 Å and 4 Ga at 3.74 Å", "Ag": "4 Au at 2.73 Å, 4 Ga at 3.02 Å and 4 Sr at 3.74 Å", "Au": "2 Ag at 2.73 Å, 2 Ga at 2.73 Å, 1 Au at 2.75 Å and 4 Sr at 3.31 Å", "Ga": "4 Au at 2.73 Å, 4 Ag at 3.02 Å and 4 Sr at 3.74 Å"}, "lowest_mixture_of_other_formulas": [{"formula": "SrAu2Ga2", "space_group": "P4/nmm", "share_of_atoms": 0.5, "formation_energy_eV_per_atom": -0.64, "structure_is_from": "the Materials Project"}, {"formula": "SrAu2", "space_group": "Imma", "share_of_atoms": 0.3, "formation_energy_eV_per_atom": -0.793, "structure_is_from": "the Materials Project"}, {"formula": "Ag", "share_of_atoms": 0.2}], "energy_above_that_mixture_meV_per_atom": 69}, "structure": {"cell": {"a": 4.265, "c": 12.292}, "sites": [["Sr", "2a", 0, 0, 0], ["Ag", "2c", 0, 0.5, 0.25], ["Au", "4e", 0, 0, 0.3883], ["Ga", "2d", 0, 0.5, 0.75]], "relaxed_in": "r²SCAN", "before_relaxation": {"source": "a calculated one from the Alexandria database", "space_group": "I-4m2", "cell": {"a": 4.288, "c": 12.55}, "sites": [["Sr", "2a", 0, 0, 0], ["Ag", "2c", 0, 0.5, 0.25], ["Au", "4e", 0, 0, 0.3898], ["Ga", "2d", 0, 0.5, 0.75]]}}, "notes_on_the_results": {"notes": ["No lower state came from starting with parallel spins."]}, "run_times": {"relaxation_and_ground_state": ["The learned potential PET-MAD, first guess at the structure, which DFT may not use (5 atoms): 11 s on 4 vCPUs (AMD EPYC).", "r²SCAN single point, 5 runs (5 atoms): from 5 s (256 k-points, light settings) to 11 s (100 k-points, spin-polarised) on 4 vCPUs, summing to 42 s.", "r²SCAN relaxation (5 atoms, 400 k-points, 4 steps): 13 s on 4 vCPUs (AMD EPYC).", "r²SCAN single point with band energies (5 atoms, 400 k-points, bands at 184 k-points): 17 s on 4 vCPUs (AMD EPYC).", "r²SCAN single point with density of states (5 atoms, 147 k-points, 1,176-point k-mesh for the density of states): 13 s on 4 vCPUs (AMD EPYC).", "r²SCAN+SOC single point with density of states (5 atoms, 147 k-points, 1,176-point k-mesh for the density of states): 23 s on 16 vCPUs (Intel Xeon).", "Together these used 13 vCPU-minutes."]}}